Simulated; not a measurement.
{"formula": "Ta2Ga2Al", "space_group": "C2/c", "property": "plasma frequency and Fermi velocity", "method": {"name": "r²SCAN", "program": "The DFT code and BoltzTraP2 26.3.1", "known_error": "In our tests on 28 metals, its plasma frequencies missed the measured ones by 13% in the median and were mostly too high, most of all in the magnets Fe and FeSn, at 1.7 and 2.6 times the measured."}, "notes": ["BoltzTraP2 interpolated the bands from 946 irreducible k-points. The sums over the Fermi surface are at 300 K, without spin–orbit coupling. The plasma frequency is Drude's, unscreened. All electrons are taken to have one mean free path λ, which isn't calculated. Correlations that make electrons heavier are left out."], "structure": {"cell": {"a": 9.077, "b": 5.181, "c": 6.999, "beta": 106.61}, "sites": [["Ta", "8f", 0.1639, 0.1372, 0.1389], ["Ga", "8f", 0.1248, 0.363, 0.4825], ["Al", "4e", 0, 0.7442, 0.25]], "relaxed_in": "r²SCAN", "starting_structure": "a calculated one from the Alexandria database"}, "values": {"plasma_frequency_eV": 3.71, "rms_fermi_velocity_1e5_m_per_s": 4.53, "resistivity_times_mean_free_path_1e-16_ohm_m2": 16.9, "lowest_plasma_frequency_eV": 3.48, "highest_plasma_frequency_eV": 4.01, "resistivity_times_mean_free_path_along_best_axis_1e-16_ohm_m2": 14.5, "resistivity_times_mean_free_path_along_worst_axis_1e-16_ohm_m2": 19.8}, "ground_state": {"method": "r²SCAN", "program": "dft", "energy_above_hull_meV_per_atom": 80, "magnetic_order": "none"}, "notes_on_the_results": {"notes": ["The plasma frequency is 4.01 eV at 8° from c, 3.61 at 8° from the normal to the bc plane and 3.48 along b, with a root mean square of 3.71. On their own k-mesh, these sums have 0.40 states per eV and atom at the Fermi level.", "The resistivity times λ is 14.5 × 10⁻¹⁶ Ω m² at 3° from the normal to the ab plane, 17.1 at 3° from a and 19.8 along b, with a harmonic mean of 16.9."]}, "run_times": {"this_property": ["r²SCAN single point with band energies, 5 runs (10 atoms, 300 k-points): from 9 s (bands at 128 k-points) to 21 s (bands at 946 k-points) on 16 vCPUs (AMD EPYC), summing to 72 s.", "BoltzTraP2, band interpolation and Boltzmann transport, 3 runs (10 atoms, 4 bands): from 3 s (128 irreducible k-points) to 6 s (946 irreducible k-points) on 4 vCPUs, summing to 12 s.", "Together these used 20 vCPU-minutes."]}}